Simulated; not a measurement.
{"formula": "Ba3MnU2S9", "space_group": "P-3m1", "property": "refractive index and optical absorption", "method": {"name": "r²SCAN+rVV10 by independent particles, moved to HSE06's gap, without excitons, local fields, phonons or spin–orbit coupling", "program": "dft", "known_error": "We have no test on magnets, and in our tests on 54 other crystals with direct gaps over 1.2 eV, it missed the refractive index measured below the gap by 3% on average."}, "notes": ["In a magnet one shift for all transitions is crude, and those within an ion's own shell, which colour many such crystals, are missing. With uranium, spin–orbit coupling could lower the edge by anything from almost nothing to about 1.2 eV, and no value from this spectrum is corrected for that. If p, d or f levels of uranium form a band edge, spin–orbit coupling mixes them, which can brighten a weak or forbidden transition, though not one that parity forbids. r²SCAN+rVV10 misplaces the f levels of uranium, so the transitions from or to them are unreliable.", "Spin–orbit coupling, which is left out, splits a partly filled f shell, and may change the gap and this spectrum markedly.", "The onsets share the error of HSE06's gap. We have no test on such magnets, and in our tests on four magnetic dioxides of actinides HSE06 missed the measured gap by 0.3 eV on average.", "The remaining notes are on the crystal's structure and ground state.", "A partly filled 5f shell has several states in r²SCAN, and a calculation can end in one that is up to 0.1 eV per atom above the lowest, with another gap and another ranking of the magnetic orders.", "The ground state's moments on uranium are the spins alone, without the orbital moments that spin–orbit coupling brings. The real moments on uranium, and their order, may be quite different, or they may vanish.", "r²SCAN puts the filled 5f levels of uranium too high and the empty ones too low, so the real gap may be much wider than r²SCAN's.", "r²SCAN+rVV10 can choose the wrong magnetic order, or give one to a crystal that really has none."], "structure": {"cell": {"a": 7.142, "c": 8.816}, "sites": [["Ba", "1a", 0, 0, 0], ["Ba", "2d", "1/3", "2/3", 0.3438], ["Mn", "1b", 0, 0, 0.5], ["U", "2d", "1/3", "2/3", 0.8188], ["S", "3e", 0.5, 0, 0], ["S", "6i", 0.1621, 0.8379, 0.6618]], "relaxed_in": "r²SCAN+rVV10", "starting_structure": "a calculated one from the Alexandria database"}, "values": {"refractive_index_at_long_wavelengths": 2.76, "electronic_permittivity": 7.61, "refractive_index_at_589_nm": 3.94, "refractive_index_at_589_nm_by_polarisation": {"across c": 3.82, "along c": 4.41}, "birefringence_at_long_wavelengths": 0.022, "birefringence_at_589_nm": 0.583, "abbe_number": null, "onset_of_direct_absorption_at_1_per_μm_eV": 1.88, "onset_above_band_gap_eV": 0.13, "onset_of_direct_absorption_at_10_per_μm_eV": 2.0, "direct_absorption_at_589_nm_per_μm": 32, "efficiency_of_an_ideal_solar_cell_0.5_μm_thick_by_direct_absorption_percent": 24.3}, "ground_state": {"method": "r²SCAN+rVV10", "program": "dft", "energy_above_hull_meV_per_atom": 0, "magnetic_order": "antiferromagnetic"}, "notes_on_the_results": {"notes": ["Every transition is moved up by 0.79 eV, which makes the least direct gap 1.75 eV, as in HSE06. That is also its band gap.", "The transition across r²SCAN+rVV10's least direct gap is forbidden or nearly so: its Kane energy 2|p|²/m is under 0.01 eV. The first transition at that point whose mean Kane energy is 1 eV or more lies 0.63 eV higher.", "The polarisations' onsets lie close together: their spread, from where one reaches 1 per μm to where all do, is 0.03 eV.", "Up to 9 eV, the mean ε₂, smoothed by 0.1 eV, has peaks of 9.7 at 2.2 eV and 7.8 at 6.3 eV.", "Light of 589 nm lies above the direct gap, so the index there is the real part of a complex one, which we haven't tested and which can change fast with the wavelength. The mean index doesn't rise from 656 nm to 486, where it is 3.64 and 2.74, so it has no Abbe number.", "Sunlight (AM1.5G) offers 20.9 mA/cm² above the band gap of 1.75 eV, of which a film 500 nm thick on a mirror, with no reflection at its front, absorbs 18.2. With only the radiative loss of a perfect absorber with that gap, a film's efficiency would be 24.3%."]}, "run_times": {"this_property": ["HSE06 single point with band energies (30 atoms, 9 k-points, bands at 5 k-points, spin-polarised): 17 min on 16 vCPUs (Intel Xeon).", "HSE06 single point with band energies (30 atoms, 9 k-points, bands at 5 k-points, spin-polarised): 8.5 min on 32 vCPUs (Intel Xeon).", "PBEsol+U single point, 2 runs (30 atoms, 4 k-points, spin-polarised): 29 to 47 s each on 4 vCPUs (Intel Xeon).", "PBEsol+U search for the lowest filling of the orbitals (30 atoms, 4 k-points, spin-polarised, light settings): 65 s on 4 vCPUs (Intel Xeon).", "r²SCAN+rVV10 single point with independent-particle optics, 2 runs (30 atoms, 81 k-points, spin-polarised): 74 s (1 k-point for the optics, 133 empty bands) and 69 min (228 empty bands, k·p interpolation between the k-points) on 16 vCPUs (Intel Xeon).", "Together these used 28 vCPU-hours."]}}